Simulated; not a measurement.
{"formula": "Co2ZnGe", "space_group": "Fm-3m", "property": "relaxed structure and formation energy", "method": {"name": "r²SCAN", "program": "dft", "known_error": "On magnetic metals in our tests, it missed measured formation enthalpies by 0.08 eV per atom and volumes by 2% on average."}, "notes": ["A learned potential took the relaxation's first steps, and DFT finished it. No distortion of lower symmetry was looked for, except any that an order of spins or orbitals brings, so the crystal may be unstable against one.", "The hull is built from a list of measured and predicted phases of these elements, in the same method. Most of those were relaxed by a learned potential and then loosely by DFT, which in a few left the potential's cell as it was.", "In our tests the cohesive energies of 22 transition metals missed by 0.4 eV per atom on average, and a compound carries its elements' errors in proportion.", "The states at the Fermi level are averaged over about 0.1 eV.", "The formation energy is relative to ferromagnetic fcc Co (lower in r²SCAN than its usual form), hcp Zn and diamond Ge.", "Our list of phases has no other structure of this formula, so none was compared.", "r²SCAN puts the magnetic metals Cr, Fe and Co too low in energy beside many of their compounds, so one that has been made can seem unstable, most of all where that element is among its competing phases. In our tests, the formation energies of CoSb, Co₂P, Zr₂Co, HfCo₂, FeGe, FeSi and Cr₃Si lay about 0.1 to 0.2 eV per atom above measured ones, but those of Pt's alloys with Cr or Fe (CrPt₃, FePt, FePt₃ and Fe₃Pt) lay about as far below.", "r²SCAN can give a metal moments that are too large, or that the real one lacks, and can choose the wrong order."], "caution": "Some of these results are doubtful; see the notes after them.", "values": {"formation_energy_eV_per_atom": -0.031, "energy_above_hull_meV_per_atom": 41, "cohesive_energy_eV_per_atom": 3.73, "band_gap_eV": 0.0, "states_at_fermi_level_per_eV_per_atom": 0.34, "unenhanced_sommerfeld_coefficient_mJ_per_K2_per_mol_of_atoms": 0.8, "density_g_per_cm3": 9.22, "volume_Å3_per_atom": 11.52, "magnetic_order": "antiferromagnetic", "kind_of_order_is_decided_in_this_method": true, "net_moment_μB_per_formula_unit": 0.0, "dimensions_of_bonding": 3, "is_polar": false, "nearest_neighbours_Å": {"Co–Ge": 2.46, "Co–Zn": 2.46}, "neighbours": {"Co": "4 Ge at 2.46 Å, 4 Zn at 2.46 Å and 6 Co at 2.85 Å", "Zn": "8 Co at 2.46 Å and 6 Ge at 2.85 Å", "Ge": "8 Co at 2.46 Å and 6 Zn at 2.85 Å"}, "lowest_mixture_of_other_formulas": [{"formula": "CoGe", "space_group": "Pnma", "share_of_atoms": 0.5, "formation_energy_eV_per_atom": -0.104, "structure_is_by_analogy": true}, {"formula": "Co2Zn11", "space_group": "I-43m", "share_of_atoms": 0.295, "formation_energy_eV_per_atom": -0.065, "structure_is_from": "the Materials Project"}, {"formula": "Co", "share_of_atoms": 0.204}], "energy_above_that_mixture_meV_per_atom": 41}, "structure": {"cell": {"a": 5.691}, "sites": [["Co", "8c", 0.25, 0.25, 0.25], ["Zn", "4a", 0, 0, 0], ["Ge", "4b", 0.5, 0.5, 0.5]], "relaxed_in": "r²SCAN", "before_relaxation": {"source": "a calculated one from the Materials Project", "space_group": "Fm-3m", "cell": {"a": 5.693}, "sites": [["Co", "8c", 0.25, 0.25, 0.25], ["Zn", "4a", 0, 0, 0], ["Ge", "4b", 0.5, 0.5, 0.5]]}}, "notes_on_the_results": {"notes": ["The relaxed crystal is itself among the listed phases, one from the Materials Project, and the Materials Project or the COD lists a sample in its space group.", "In its magnetic order, a distortion strains the crystal by up to 2.1%, which is averaged out in the structure that is given."]}, "run_times": {"relaxation_and_ground_state": ["r²SCAN single point, 11 runs: from 2 s (4 atoms, 1,024 k-points, light settings) to 64 s (8 atoms, 864 k-points, spin-polarised) on 4 vCPUs, summing to 4.2 min.", "r²SCAN relaxation (4 atoms, 9×9×9 k-mesh, spin-polarised, 4 steps): 15 s on 4 vCPUs (AMD EPYC).", "r²SCAN relaxation, 3 runs (spin-polarised): from 26 s (4 atoms, 17×17×17 k-mesh, 5 steps) to 39 s (8 atoms, 392 k-points, 7 steps) on 16 vCPUs (AMD EPYC), summing to 94 s.", "r²SCAN single point with band energies (8 atoms, 864 k-points, bands at 205 k-points, spin-polarised): 30 s on 16 vCPUs (AMD EPYC).", "Together these used 51 vCPU-minutes."]}}